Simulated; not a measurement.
{"formula": "CaZn13", "space_group": "Fm-3c", "property": "orbital make-up of the electronic states", "method": {"name": "r²SCAN, with Löwdin's projections of the states", "program": "our DFT code", "known_error": "In our tests on 61 crystals, our DFT code and VASP agreed within 0.05 eV on a centre and 1 point on a share nine times in ten, but another choice of orbitals often changes a share by 10 to 60% of itself, and typically moves a centre by 0.1 eV, or by 0.3 for an early metal's d and 0.7 for a metal's p."}, "notes": ["Our DFT code projects the states on free atoms' orbitals, made orthogonal by Löwdin's method, and our own script averages over energy, so counts and shares are approximate.", "A shell's centre is the mean energy of the middle 80% of its filled states, over all its element's atoms, and its marks are the means around their 10% and 90% points. Its count includes its share of the bonds, so a formally empty shell has one too.", "In our tests against measurement (in arXiv:1505.05245 and arXiv:2007.11150), r²SCAN put the d states of Zn and Cd 1.6 to 3.2 eV too high.", "Energies are from the Fermi level, and states are counted down to −17 eV. A shell may have gaps between its marks, so its centre is a mean and needn't be a level. Weight in a distant band can pull a mark far out, and the centre too.", "Densities of states are of both spins, and are converged to about 5%, except beside narrow peaks and in dips. Those at the Fermi level are averaged over about 0.1 eV, so beside a steep edge they take in its tail.", "The empty d shell of Ca is projected on for the shares, and not for the counts.", "The d shell of Ca is wide enough to take in part of the neighbours' states, so its weight at the Fermi level can be too high."], "caution": "Some of these results are doubtful; see the notes after them.", "values": {"filled_shells": {"Zn 3d": {"electrons_per_atom": 10.0, "centre_eV": -8.14, "lower_mark_eV": -8.9, "upper_mark_eV": -7.5}}, "states_at_the_fermi_level_per_eV_per_atom": 0.15, "mean_states_per_eV_per_atom_in_ranges_from_the_fermi_level": {"−1.5 to 0 eV": 0.21, "−0.3 to 0 eV": 0.11, "0 to 0.3 eV": 0.23, "0 to 1.5 eV": 0.25}, "shares_at_the_fermi_level_percent": {"Ca 3d": 17, "Zn 3d": 3, "the rest": 80}, "states_at_the_fermi_level_per_eV_per_atom_of_its_element": {"Ca 3d": 0.36, "Zn 3d": 0.004}}, "structure": {"cell": {"a": 12.027}, "sites": [["Ca", "8a", 0.25, 0.25, 0.25], ["Zn", "8b", 0, 0, 0], ["Zn", "96i", 0, 0.1201, 0.1796]], "relaxed_in": "r²SCAN", "starting_structure": "a calculated one from the Materials Project"}, "ground_state": {"method": "r²SCAN", "program": "our DFT code", "energy_above_hull_meV_per_atom": 4, "magnetic_order": "none"}, "notes_on_the_results": {"notes": ["Within 1.5 eV of the Fermi level the density of states, per eV and atom and averaged over about 0.1 eV, is highest (0.42) at the upper end of that range. Within 1.5 eV of the Fermi level it is lowest (0.083) at −0.35 eV.", "The rest of the states lies in shells that aren't named, such as most elements' outer s, or in no orbital, as between the atoms. At the Fermi level it is so large that the named shells are a poor description. Most metals' empty p shells aren't projected on, so their neighbours' counts and shares take in part of that weight."]}, "run_times": {"this_property": ["Our DFT code, r²SCAN single point with density of states, 2 runs (28 atoms, 5×5×5 k-mesh, 10×10×10 k-mesh for the density of states): 35 to 38 s each on 16 vCPUs (AMD EPYC).", "Of these, the runs added for the analysis of the shells (methods run: r²SCAN) used 10 vCPU-minutes.", "Of these, the runs added for the analysis of the Fermi level (methods run: r²SCAN) used 9.3 vCPU-minutes.", "A calculation may also rest on runs that weren't added for it."]}}